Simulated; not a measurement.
{"formula": "ZrCoGa", "space_group": "P-62m", "property": "magnetic moments under pressure", "method": {"name": "r²SCAN, from cells of slightly less and more volume with the shape and atoms relaxed, at 0 K", "program": "dft", "known_error": "In our tests of r²SCAN on three strongly magnetic metals, the net moment's fall with pressure was within 12% of the measured one in two of them, but three times too small in YFe₂, and in 29 crystals whose d ln m/d ln V was 1 or more, another meta-GGA found no magnetic order in half, and typically differed by a factor of two in the rest."}, "notes": ["The remaining notes are on the crystal's structure and ground state.", "r²SCAN puts the magnetic metals Cr, Fe and Co too low in energy beside many of their compounds, so one that has been made can seem unstable, most of all where that element is among its competing phases.", "r²SCAN can give a metal moments that are too large, or that the real one lacks, and can choose the wrong order."], "caution": "The crystal's structure or ground state is in some doubt; see the notes after the results.", "values": {"log_moment_slope_with_log_volume": 2.99, "hydrostatic_bulk_modulus_GPa": 143}, "structure": {"cell": {"a": 7.006, "c": 3.277}, "sites": [["Zr", "3f", 0.3998, 0, 0], ["Co", "1a", 0, 0, 0], ["Co", "2d", "1/3", "2/3", 0.5], ["Ga", "3g", 0.7348, 0, 0.5]], "relaxed_in": "r²SCAN", "starting_structure": "a calculated one from the Materials Project"}, "ground_state": {"method": "r²SCAN", "program": "dft", "energy_above_hull_meV_per_atom": 5, "magnetic_order": "ferrimagnetic", "kind_of_order_is_decided_in_this_method": false}, "notes_on_the_results": {"notes": ["With 2% less and more volume (steps of 0.02 in ln V), and the shape and atoms relaxed, in the same magnetic order, the pressure changes by +2.99 and −2.74 GPa, which is a bulk modulus of 143 GPa. Each 1% of volume changes a by 0.29% and c by 0.43%.", "The integral of the spin density's size, which is 0.42 μB per atom, changes by −5.96% when squeezed and by +6.01% when stretched, so d ln m/d ln V is 2.99. The net moment changes by −0.011 and +0.012 μB per formula unit.", "The remaining notes are on the crystal's structure and ground state.", "The magnetic order is undecided, since most of the net moment is that of Co spins, alone or in chains or layers, on which the other spins' couplings largely cancel, and no order was obtained that differs only in that these alternate."]}, "run_times": {"this_property": ["r²SCAN relaxation in a fixed cell, 7 runs (9 atoms, 735 k-points, spin-polarised): from 25 s (2 steps) to 37 s (3 steps) on 16 vCPUs (AMD EPYC), summing to 3.4 min."]}}